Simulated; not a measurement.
{"formula": "SrGe(PO4)2", "space_group": "C2/c", "property": "electronic permittivity and Born charges", "method": {"name": "HSE06 perturbation theory, with the ions held, on the structure from r²SCAN", "program": "dft", "known_error": "In our tests of HSE06 on 19 crystals without moments, the electronic permittivity was typically 2% from the measured one, and at worst 35% too low."}, "notes": ["The indices and the reflectance, at normal incidence, hold well below the gap and above the vibrations, and the polarisability is by Clausius and Mossotti's relation. A single permittivity is a mean over directions, and the single index and the reflectance follow from the mean electronic permittivity. The principal indices are listed lowest first, and the birefringence is their spread.", "Tensors have x along a and y in the plane of a and b, and a Born tensor is that of the atom at its site's listed position, with a row for each direction of the field. An element's sites are numbered in the structure's order.", "The structure's stability wasn't tested in HSE06.", "The remaining notes are on the crystal's structure and ground state.", "The gap in r²SCAN is typically 20 to 30% too narrow, by our tests."], "structure": {"cell": {"a": 16.241, "b": 5.077, "c": 7.898, "beta": 115.28}, "sites": [["Sr", "4e", 0, 0.6979, 0.25], ["Ge", "4c", 0.25, 0.25, 0], ["P", "8f", 0.1473, 0.2411, 0.263], ["O", "8f", 0.0524, 0.2731, 0.1097], ["O", "8f", 0.1505, 0.0219, 0.8683], ["O", "8f", 0.1645, 0.4723, 0.404], ["O", "8f", 0.2252, 0.2345, 0.2043]], "relaxed_in": "r²SCAN", "starting_structure": "a measured one from the Crystallography Open Database"}, "values": {"electronic_permittivity": 2.72, "refractive_index": 1.65, "principal_refractive_indices": [1.636, 1.653, 1.657], "birefringence": 0.021, "reflectance_below_the_gap": 0.06, "electronic_polarisability_Å3_per_formula_unit": 12.8, "electronic_permittivity_tensor": [[2.69, 0, 0.02], [0, 2.75, 0], [0.02, 0, 2.72]], "born_charges_e": [{"site": "Sr", "mean": 2.57, "tensor": [[2.78, 0, 0.35], [0, 2.39, 0], [0.12, 0, 2.54]]}, {"site": "Ge", "mean": 4.28, "tensor": [[3.88, 0, -0.75], [0.01, 4.56, 0.15], [0.29, -0.18, 4.41]]}, {"site": "P", "mean": 3.62, "tensor": [[3.49, -0.08, 0.28], [-0.04, 3.88, 0.04], [-0.49, -0.11, 3.48]]}, {"site": "O1", "mean": -1.64, "tensor": [[-1.67, 0.19, -0.47], [0.15, -1.32, 0.06], [-0.34, 0.08, -1.95]]}, {"site": "O2", "mean": -1.84, "tensor": [[-1.42, 0.03, -0.15], [0.05, -2.51, -0.78], [-0.18, -0.77, -1.6]]}, {"site": "O3", "mean": -1.83, "tensor": [[-1.38, -0.06, -0.17], [-0.05, -2.38, -0.87], [-0.17, -0.83, -1.74]]}, {"site": "O4", "mean": -1.73, "tensor": [[-2.36, 0.02, 0.71], [0.02, -1.14, -0.01], [0.97, 0.03, -1.68]]}]}, "ground_state": {"method": "r²SCAN", "program": "dft", "energy_above_hull_meV_per_atom": 0, "magnetic_order": "none"}, "run_times": {"this_property": ["HSE06 single point (24 atoms, 9 k-points): 10 s on 16 vCPUs (AMD EPYC).", "HSE06 DFPT permittivity and Born charges with their ground state (24 atoms, 9 k-points): 3.9 min on 16 vCPUs (AMD EPYC).", "Together these used 64 vCPU-minutes."]}}